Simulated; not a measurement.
{"formula": "Sc3NiGa3Sn2", "space_group": "P-62m", "property": "orbital make-up of the electronic states", "method": {"name": "r²SCAN, with Löwdin's projections of the states", "program": "our DFT code", "known_error": "In our tests on 61 crystals, our DFT code and VASP agreed within 0.05 eV on a centre and 1 point on a share nine times in ten, but another choice of orbitals often changes a share by 10 to 60% of itself, and typically moves a centre by 0.1 eV, or by 0.3 for an early metal's d and 0.7 for a metal's p."}, "notes": ["Our DFT code projects the states on free atoms' orbitals, made orthogonal by Löwdin's method, and our own script averages over energy, so counts and shares are approximate.", "A shell's centre is the mean energy of the middle 80% of its filled states, over all its element's atoms, and its marks are the means around their 10% and 90% points. Its count includes its share of the bonds, so a formally empty shell has one too.", "Energies are from the Fermi level, and states are counted down to −12 eV, or −17 for Sc 3d, Ga 4s, Ga 4p, Sn 5s and Sn 5p. A shell may have gaps between its marks, so its centre is a mean and needn't be a level. Weight in a distant band can pull a mark far out, and the centre too.", "Densities of states are of both spins, and are converged to about 5%, except beside narrow peaks and in dips. Those at the Fermi level are averaged over about 0.1 eV, so beside a steep edge they take in its tail.", "The rest of the states lies in shells that aren't named, such as most elements' outer s, or in no orbital, as between the atoms. Most metals' empty p shells aren't projected on, so their neighbours' counts and shares take in part of that weight.", "The d shell of Sc is wide enough to take in part of the neighbours' states, so its weight in the filled states and at the Fermi level can be too high.", "These states are calculated without spin–orbit coupling, which would split Sn 5p."], "structure": {"cell": {"a": 7.015, "c": 4.033}, "sites": [["Sc", "3f", 0.3718, 0, 0], ["Ni", "1a", 0, 0, 0], ["Ga", "3g", 0.7772, 0, 0.5], ["Sn", "2d", "1/3", "2/3", 0.5]], "relaxed_in": "r²SCAN", "starting_structure": "a calculated one from the Alexandria database"}, "values": {"filled_shells": {"Sc 3d": {"electrons_per_atom": 1.9, "centre_eV": -2.09, "lower_mark_eV": -6.0, "upper_mark_eV": -0.3}, "Ni 3d": {"electrons_per_atom": 8.8, "centre_eV": -2.39, "lower_mark_eV": -3.3, "upper_mark_eV": -1.4}, "Ga 4s": {"electrons_per_atom": 1.1, "centre_eV": -6.93, "lower_mark_eV": -10.1, "upper_mark_eV": -2.1}, "Ga 4p": {"electrons_per_atom": 2.4, "centre_eV": -3.82, "lower_mark_eV": -8.5, "upper_mark_eV": -1.2}, "Sn 5s": {"electrons_per_atom": 1.3, "centre_eV": -8.1, "lower_mark_eV": -10.1, "upper_mark_eV": -4.0}, "Sn 5p": {"electrons_per_atom": 3.1, "centre_eV": -3.08, "lower_mark_eV": -6.8, "upper_mark_eV": -1.1}}, "states_at_the_fermi_level_per_eV_per_atom": 0.59, "mean_states_per_eV_per_atom_in_ranges_from_the_fermi_level": {"−1.5 to 0 eV": 0.44, "−0.3 to 0 eV": 0.54, "0 to 0.3 eV": 0.55, "0 to 1.5 eV": 0.6}, "shares_at_the_fermi_level_percent": {"Sc 3d": 49, "Ni 3d": 18, "Ga 4p": 12, "Sn 5p": 9, "Ga 4s": 6, "Sn 5s": 1, "the rest": 5}, "states_at_the_fermi_level_per_eV_per_atom_of_its_element": {"Sc 3d": 0.86, "Ni 3d": 0.96, "Ga 4s": 0.098, "Ga 4p": 0.22, "Sn 5s": 0.029, "Sn 5p": 0.25}}, "ground_state": {"method": "r²SCAN", "program": "our DFT code", "energy_above_hull_meV_per_atom": 79, "magnetic_order": "none"}, "notes_on_the_results": {"notes": ["Within 1.5 eV of the Fermi level the density of states, per eV and atom and averaged over about 0.1 eV, is highest (0.98) at the upper end of that range. Within 1.5 eV of the Fermi level it is lowest (0.17) at −0.50 eV."]}, "run_times": {"this_property": ["Our DFT code, r²SCAN single point with density of states (9 atoms, 324 k-points, 1,936-point k-mesh for the density of states): 38 s on 16 vCPUs (Intel Xeon)."]}}